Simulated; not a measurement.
{"formula": "PdSbS", "space_group": "P2_13", "property": "surface energy and work function", "of": {"face": "(1 1 0)", "termination": "S, with Pd2SbS at 0.96 Å beneath it as cut"}, "method": {"name": "r²SCAN on a slab", "program": "dft", "known_error": "In our r²SCAN tests, work functions were 0.2 eV too low on average and up to 0.7 (37 faces of 16 crystals), and five elements' mean surface energies within 21% of measurement; compounds' are untested."}, "notes": ["The surface stress is rough: in our test on one face of a metal, it went from 0.8 to 1.9 N/m with the mesh and the thickness.", "The cut breaks 10.9 Pd–S (2.57 Å) and 3.6 Pd–Sb (2.65 Å) bonds per nm², for the two new faces together.", "The slab is bare and stoichiometric. A learned potential (PET-OMat) chose its cut and starting positions, from which r²SCAN relaxed it. A reconstruction may have been missed, and no other thickness was tried.", "The values leave out spin–orbit coupling."], "values": {"surface_energy_J_per_m2": 0.74, "work_function_eV": 5.19, "tensile_surface_stress_averaged_over_directions_N_per_m": 0.7, "outer_atoms_move_out_from_slab_middle_A": {"S": -0.05}}, "structure": {"cell": {"a": 6.244}, "sites": [["Pd", "4a", 0.0084, 0.0084, 0.0084], ["Sb", "4a", 0.3811, 0.3811, 0.3811], ["S", "4a", 0.6114, 0.6114, 0.6114]], "relaxed_in": "r²SCAN", "starting_structure": "a calculated one from the Materials Project", "slab": {"atoms": 36, "thickness_A": 13.2, "surface_cell": {"a": 6.24, "b": 8.83, "gamma": 90.0}}}, "ground_state": {"method": "r²SCAN", "program": "dft", "energy_above_hull_meV_per_atom": 0, "magnetic_order": "none"}, "run_times": {"this_property": ["The learned potential PET-OMat, first guess at the structure, which DFT may not use (12 atoms): 10 s on 4 vCPUs (AMD EPYC).", "The learned potential PET-OMat, screening and relaxations of candidate slabs, 3 runs (at most 112 atoms): from 74 s (1 face) to 3.0 min (8 faces) on 16 vCPUs (AMD EPYC), summing to 5.8 min.", "r²SCAN relaxation in a fixed cell, 3 runs (cell with vacuum): from 60 s (24 atoms, 36 k-points, 5 steps) to 2.4 min (48 atoms, 18 k-points, 5 steps) on 16 vCPUs (AMD EPYC), summing to 5.0 min.", "r²SCAN single point, 6 runs: from 29 s (12 atoms, 891 k-points) to 2.9 min (48 atoms, 36 k-points, cell with vacuum) on 16 vCPUs (AMD EPYC), summing to 6.9 min.", "Together these used 4.7 vCPU-hours.", "These runs were for 3 cuts of its faces together."]}}